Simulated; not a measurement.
{"formula": "Ca2Pt3Cu", "space_group": "P6_3/mmc", "property": "Bader charges", "method": {"name": "r²SCAN, with Bader's analysis of the density", "program": "our DFT code", "known_error": "In our tests on over 100 crystals, our DFT code's and VASP's mean charges of an element differed by 0.01 e in the median, and by about 0.3 e at most, in perchlorates, where our DFT code's match a calculation with all the electrons."}, "notes": ["A Bader charge is not an oxidation state: in a salt it's usually smaller, and in an alloy it also counts how the atoms share the space.", "Our own script averages the atoms' charges, and gives any maximum of the density on a bond between two like atoms of a non-metal or metalloid to those atoms.", "Electrons between the atoms, as in an electride, count as an atom's unless the density has a maximum there.", "The values leave out spin–orbit coupling."], "values": {"mean_charges_e": {"Ca": 1.38, "Pt": -0.95, "Cu": 0.07}, "mean_basin_volumes_Å3": {"Ca": 12.8, "Pt": 23.0, "Cu": 13.9}}, "structure": {"cell": {"a": 5.47, "c": 8.384}, "sites": [["Ca", "4f", "1/3", "2/3", 0.0636], ["Pt", "6h", 0.8329, 0.6658, 0.25], ["Cu", "2a", 0, 0, 0]], "relaxed_in": "r²SCAN", "starting_structure": "a calculated one from the Alexandria database"}, "ground_state": {"method": "r²SCAN", "program": "our DFT code", "energy_above_hull_meV_per_atom": 25, "magnetic_order": "none"}, "notes_on_the_results": {"notes": ["The remaining notes are on the crystal's structure and ground state.", "The crystal lies 25 meV per atom above another structure of this formula, one built by analogy with a form of Ca₂Ni₃Cu, in space group R-3m."]}, "run_times": {"this_property": ["Our DFT code, r²SCAN single point with Bader charges (12 atoms, 486 k-points): 50 s on 4 vCPUs (Intel Xeon)."]}}